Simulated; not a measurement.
{"series": "Re adatoms on faces of Al", "what_changes": "the face", "about": "These values are gathered from the members' own records, and the series may have further members that aren't given here. A pair of members is compared in the methods that have both. The methods disagree on it if two put it in opposite orders, each by more than any stated margin, and it's otherwise too close to tell if one is within that margin. Signs are counted likewise. A percentage is null where the mean size is within the margin. Agreement between methods doesn't show that they're right.", "quantities": [{"quantity": "adsorption energy, in eV", "methods_and_checks": ["Plane-wave PAW in the DFT code. Sites and paths were searched on a learned potential that was corrected to each member's first method, and were converged in every semilocal one, while any hybrid's values are single points. An adsorption energy is from the clean slab and the free atom, and is negative where the atom binds. Against 26 measured adsorption energies of metal atoms, nearly all on metals, r²SCAN+rVV10's median error is 26% (0.53 eV; always guessing the measured median gives 15%), and it binds too strongly in 21. That misses our mark of 10%."], "members": [{"member": "Al(110)", "note": "Its own record lists a doubt, and the adatom is only metastable on the surface. A rearranged structure has an adsorption energy of -7.66 eV in r²SCAN+rVV10.", "r²SCAN+rVV10": -6.418, "PBEsol": -7.419, "RPBE": -5.903}, {"member": "Al(111)", "note": "Its own record lists a doubt, and the adatom is only metastable on the surface. A rearranged structure has an adsorption energy of -7.18 eV in r²SCAN+rVV10.", "r²SCAN+rVV10": -4.12, "PBEsol": -5.088, "RPBE": -3.848}], "agreement": {"margin": 0.02, "all methods": {"on_each_member's_sign": {"agree": 2, "disagree": 0}, "on_each_pair's_order": {"agree": 1, "disagree": 0}}, "PBEsol against r²SCAN+rVV10": {"on_each_member's_sign": {"agree": 2, "disagree": 0}, "on_each_pair's_order": {"agree": 1, "disagree": 0}, "mean_difference": -0.984, "mean_absolute_difference_as_percent_of_the_mean_size": 18.7, "mean_absolute_difference_in_changes_between_members_as_percent_of_their_mean_size": 1.4}, "RPBE against r²SCAN+rVV10": {"on_each_member's_sign": {"agree": 2, "disagree": 0}, "on_each_pair's_order": {"agree": 1, "disagree": 0}, "mean_difference": 0.394, "mean_absolute_difference_as_percent_of_the_mean_size": 7.5, "mean_absolute_difference_in_changes_between_members_as_percent_of_their_mean_size": 10.6}}}]}